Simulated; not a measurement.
{"formula": "HfZrO4", "space_group": "I4_1md", "property": "dielectric response", "method": {"name": "r²SCAN perturbation theory, at 0 K", "program": "dft", "known_error": "In our tests against measurements, in r²SCAN, electronic permittivities under 5, in transition metals' compounds, were typically 10% off (4 crystals), and static ones from 20 to 40 were 16% off (20, mostly measured at room temperature)."}, "notes": ["The indices and the reflectance, at normal incidence, hold well below the gap and above the vibrations, and the polarisability is by Clausius and Mossotti's relation. A single permittivity is a mean over directions, and the single index and the reflectance follow from the mean electronic permittivity. The principal indices are listed lowest first, and the birefringence is their spread.", "Tensors have x along a and y in the plane of a and b, and a Born tensor is that of the atom at its site's listed position, with a row for each direction of the field. An element's sites are numbered in the structure's order.", "The listed frequencies are harmonic, at Γ and transverse, with each degenerate set given once. Stability away from Γ wasn't calculated.", "The static permittivity is for a cell that keeps its shape, so it leaves out any part from a piezoelectric strain.", "The values leave out spin–orbit coupling.", "The remaining notes are on the crystal's structure and ground state.", "The gap in r²SCAN is typically 20 to 30% too narrow, by our tests."], "values": {"static_permittivity": 30.3, "electronic_permittivity": 4.52, "ionic_permittivity": 25.8, "refractive_index": 2.13, "principal_refractive_indices": [2.083, 2.083, 2.21], "birefringence": 0.127, "reflectance_below_the_gap": 0.13, "electronic_polarisability_Å3_per_formula_unit": 9.83, "static_permittivity_tensor": [[29.4, 0, 0], [0, 29.4, 0], [0, 0, 32.0]], "electronic_permittivity_tensor": [[4.34, 0, 0], [0, 4.34, 0], [0, 0, 4.88]], "born_charges_e": [{"site": "Hf", "mean": 5.6, "tensor": [[5.92, 0, 0], [0, 4.66, 0], [0, 0, 6.23]]}, {"site": "Zr", "mean": 5.75, "tensor": [[6.11, 0, 0], [0, 4.83, 0], [0, 0, 6.31]]}, {"site": "O1", "mean": -2.87, "tensor": [[-1.34, 0, 0], [0, -4.12, -0.02], [0, -0.01, -3.14]]}, {"site": "O2", "mean": -2.81, "tensor": [[-1.34, 0, 0], [0, -3.96, 0.02], [0, 0.01, -3.13]]}], "infrared_active_frequencies_cm-1": [73, 177, 210, 216, 264, 268, 311, 445, 455, 464, 491, 493, 614, 692], "permittivity_that_each_adds": [0.21, 0.82, 11.9, 0.05, 7.64, 0.86, 1.4, 1.99, 0.74, 0.09, 0.0, 0.02, 0.0, 0.0], "other_optical_frequencies_cm-1": [106, 123, 239, 239, 306, 391, 412, 492, 693, 790], "highest_polar_longitudinal_frequency_cm-1": 738}, "measured": ["Measured on Hf0.5Zr0.5O2 (alloy, mixed orthorhombic/tetragonal): static permittivity 61 (298 K, 10 nm ALD film, oxygen-deficient (0.1 s ozone dose), 1 kHz, zero bias, small-signal capacitance).", "Measured on Hf0.5Zr0.5O2 (alloy, Pca21): static permittivity 36 (10 nm film, 1 kHz, zero bias, oxygen-rich (10 s ozone dose), ferroelectric, small-signal capacitance)."], "structure": {"cell": {"a": 6.863, "c": 6.478}, "sites": [["Hf", "4a", 0, 0, 0], ["Zr", "4a", 0, 0, 0.5], ["O", "8b", 0, 0.1942, 0.7518], ["O", "8b", 0, 0.195, 0.2479]], "relaxed_in": "r²SCAN", "starting_structure": "a calculated one from the Alexandria database"}, "ground_state": {"method": "r²SCAN", "program": "dft", "energy_above_hull_meV_per_atom": 52, "magnetic_order": "none"}, "notes_on_the_results": {"notes": ["Of the 25.8 that the ions add to the mean permittivity, 11.9 comes from the vibration at 210 cm⁻¹ (kinetic energy 78% O and 16% Zr) and 7.64 from that at 264 cm⁻¹ (73% O and 27% Hf). The lowest vibration that adds 0.1 or more is at 73 cm⁻¹ (44% Hf, 38% Zr and 18% O), and adds 0.21. The polar vibrations' mean frequency, weighted by what each adds and taken over inverse squares, is 230 cm⁻¹.", "The lowest optical vibration's kinetic energy is 44% Hf, 38% Zr and 18% O, and the highest one's 100% O.", "The remaining notes are on the crystal's structure and ground state.", "Another structure of this formula, one from the Materials Project in space group I4_1md too but with its atoms arranged differently, lies 14 meV per atom below the crystal."]}, "run_times": {"this_property": ["r²SCAN DFPT Γ-point phonons, permittivity and Born charges with their ground state (12 atoms, 4×4×4 k-mesh, further k-points of its own for the field's response): 26 s on 16 vCPUs (AMD EPYC)."]}}